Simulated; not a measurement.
{"formula": "K3LuV2O8", "space_group": "P-3m1", "property": "large polarons", "method": {"name": "r²SCAN, by Fröhlich's model and Feynman's solution of it, from the band masses, the Born charges and the vibrations at Γ", "program": "dft", "known_error": "In our tests on six simple semiconductors and halides, the electrons' coupling lay within 20% of the value that follows from measurements in five (listed by Devreese, arXiv:cond-mat/0004497) and was half of it in CuCl (whose measured phonon we took from memory), and holes, edges of d or f bands and compounds of Pb, Bi or Po weren't tested."}, "notes": ["r²SCAN puts lutetium's filled 4f level too high, which may make the holes too heavy. In our tests on 66 wide-gap oxides of Lu, their conductivity mass in r²SCAN was typically 1.5 times that on HSE06's bands, and in 20 it was over twice that.", "Masses are in electron masses, at the polar phonons' energy from each band edge, and α is the Fröhlich coupling. The model leaves out short-range forces, which can trap a carrier whatever its α.", "The remaining notes are on the crystal's structure and ground state.", "In a chromate or an alkali metal's vanadate, the gap in r²SCAN can be too wide, as four were by 15 to 23% in our tests."], "structure": {"cell": {"a": 5.866, "c": 7.486}, "sites": [["K", "1a", 0, 0, 0], ["K", "2d", "1/3", "2/3", 0.3179], ["Lu", "1b", 0, 0, 0.5], ["V", "2d", "1/3", "2/3", 0.7573], ["O", "2d", "1/3", "2/3", 0.9769], ["O", "6i", 0.1736, 0.8264, 0.6752]], "relaxed_in": "r²SCAN", "starting_structure": "a measured one from the Crystallography Open Database"}, "values": {"electron_frohlich_coupling": 6.45, "electron_polaron_binding_meV": null, "electron_polaron_mass_m_e": null, "hole_frohlich_coupling": 10.2, "hole_polaron_binding_meV": null, "hole_polaron_mass_m_e": null, "mean_longitudinal_polar_phonon_meV": 37}, "ground_state": {"method": "r²SCAN", "program": "dft", "energy_above_hull_meV_per_atom": 0, "magnetic_order": "none"}, "notes_on_the_results": {"notes": ["ε∞ is 3.23 and ε₀ is 13.6, and 1/ε∞ − 1/ε₀, as a mean over directions, is 0.233. The longitudinal polar modes that screen most lie between 6 and 120 meV. One mean stands for them only roughly.", "Electrons, at Γ: the conductivity mass is 1.6, and α uses ⟨√m⟩² = 1.7, over 2 bands. Summed over the polar modes, α is 6.45, and with a mean phonon of 37 meV the length √(ħ/2mω) is 7.8 Å. The polaron is bound by 274 meV, and its mass is 20. The bands' mixing, which is left out, would make the polaron heavier. The polaron's binding and mass count as no value, since so strongly coupled a carrier may well trap itself and hop, which a large polaron's model doesn't describe.", "Holes, at M: the conductivity mass is 3.5, and α uses ⟨√m⟩² = 4.1. Summed over the polar modes, α is 10.23, and with a mean phonon of 37 meV the length √(ħ/2mω) is 5.0 Å. The polaron is bound by 519 meV, and its mass is 1100. With the band's anisotropy, the coupling is taken to add to the polaron's mass as α = 12.37 would in a round band. By direction and band, the masses run from about 2.4 to 15 or more, so one mass stands for them only roughly. The polaron's binding and mass count as no value, since so strongly coupled a carrier may well trap itself and hop, which a large polaron's model doesn't describe."]}, "run_times": {"this_property": ["r²SCAN DFPT Γ-point phonons, permittivity and Born charges with their ground state (14 atoms, 48 k-points, further k-points of its own for the field's response): 27 s on 16 vCPUs (Intel Xeon).", "r²SCAN single point with band energies (14 atoms, 48 k-points, bands at 56 k-points): 28 s on 4 vCPUs (Intel Xeon).", "r²SCAN single point with band energies (14 atoms, 48 k-points, bands at 98 k-points): 5 s on 16 vCPUs (AMD EPYC).", "Together these used 10 vCPU-minutes."]}}